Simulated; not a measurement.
{"formula": "Rb3ScPu2Te6", "space_group": "C2/m", "property": "relaxed structure and formation energy", "method": {"name": "r²SCAN+rVV10", "program": "dft", "known_error": "On compounds of Pa to Cm in our tests, with or without rVV10, it missed over 50 measured formation enthalpies by 0.07 to 0.08 eV per atom and 147 volumes by 2.2% on average."}, "notes": ["A learned potential took the relaxation's first steps, and DFT finished it. No distortion of lower symmetry was looked for, except any that an order of spins or orbitals brings, so the crystal may be unstable against one.", "The values with spin–orbit coupling rest on a further run, with no atom moved and the spins started along c. All the others leave it out. With Pa to Cm we haven't tested the coupling's effect on the formation energy against measurement, and it can differ much between functionals and between programs.", "The hull is built from a list of measured and predicted phases of these elements, in the same method. Most of those were relaxed by a learned potential and then loosely by DFT, which in a few left the potential's cell as it was.", "In our tests the cohesive energies of 22 transition metals missed by 0.4 eV per atom on average, and a compound carries its elements' errors in proportion.", "In our tests the cohesive energies of Th to Cm missed by up to 1 eV per atom.", "The density takes Pu's mass number as 244.", "A label such as Rb1 counts that element's sites, in the structure's order.", "The formation energy is relative to bcc Rb, hcp Sc (ferromagnetic in r²SCAN+rVV10, unlike the real metal; the moments lower that metal by about 40 meV per Sc atom), distorted δ-Pu (not its usual form, antiferromagnetic in r²SCAN+rVV10, unlike the real metal) and trigonal Te.", "Our list of phases has no other structure of this formula, so none was compared.", "A partly filled 5f shell has several states in r²SCAN, and a calculation can end in one that is up to 0.1 eV per atom above the lowest, with another gap and another ranking of the magnetic orders.", "The moments on plutonium are the spins alone, without the orbital moment, which opposes the spin and is usually as large or larger. The real moments on plutonium, and their order, may be quite different, or they may vanish. With five 5f electrons plutonium's real moment is about 1 μB at most, and with six it is zero, so a larger spin here doesn't mean a larger real moment.", "Plutonium has no stable isotope, so this crystal is radioactive.", "Its gap is called direct or indirect in the zone of the magnetic cell, which is twice as large as the crystal's primitive cell and folds its bands.", "With moments on an open 5f shell, the gap in r²SCAN+rVV10 was typically one to two thirds of HSE06's in our tests, both without spin–orbit coupling, which may narrow them.", "r²SCAN+rVV10 can choose the wrong magnetic order, or give one to a crystal that really has none."], "caution": "Some of these results are doubtful; see the notes after them.", "values": {"formation_energy_eV_per_atom": -1.454, "energy_above_hull_meV_per_atom": 6, "cohesive_energy_eV_per_atom": 3.88, "band_gap_eV": 0.65, "gap_is_direct": true, "least_direct_gap_eV": 0.65, "density_g_per_cm3": 5.82, "volume_Å3_per_atom": 36.95, "magnetic_order": "antiferromagnetic", "kind_of_order_is_decided_in_this_method": false, "net_moment_μB_per_formula_unit": 0.0, "formation_energy_with_spin_orbit_eV_per_atom": -1.432, "band_gap_with_spin_orbit_eV": 0.57, "dimensions_of_bonding": 3, "is_polar": false, "nearest_neighbours_Å": {"Sc–Te": 2.98, "Pu–Te": 3.14, "Rb–Te": 3.58}, "neighbours": {"Rb1": "6 Te (4 at 3.58 and 2 at 3.70 Å) [RbTe₆ octahedron, angles 74 to 106°]", "Rb2": "6 Te (2 at 3.59, 2 at 3.62 and 2 at 3.68 Å) [RbTe₆ octahedron, angles 73 to 105°]", "Sc": "6 Te (4 at 2.98 and 2 at 3.00 Å) [ScTe₆ octahedron]", "Pu": "6 Te (2 at 3.14, 2 at 3.15 and 2 at 3.16 Å) [PuTe₆ octahedron, angles 81 to 95°]", "Te1": "1 Sc at 3.00 Å, 2 Pu at 3.15 Å and 3 Rb (2 at 3.62 and 1 at 3.70 Å)", "Te2": "1 Sc at 2.98 Å, 2 Pu at 3.14 and 3.16 Å and 3 Rb (1 at 3.58, 1 at 3.59 and 1 at 3.68 Å)"}, "lowest_mixture_of_other_formulas": [{"formula": "RbPuTe2", "space_group": "R-3m", "share_of_atoms": 0.667, "formation_energy_eV_per_atom": -1.453, "structure_is_by_analogy": true}, {"formula": "RbScTe2", "space_group": "R-3m", "share_of_atoms": 0.333, "formation_energy_eV_per_atom": -1.474, "structure_is_by_analogy": true}], "energy_above_that_mixture_meV_per_atom": 6}, "structure": {"cell": {"a": 7.776, "b": 13.634, "c": 8.772, "beta": 107.53}, "sites": [["Rb", "2a", 0, 0, 0], ["Rb", "4g", 0, 0.3279, 0], ["Sc", "2d", 0, 0.5, 0.5], ["Pu", "4h", 0, 0.1658, 0.5], ["Te", "4i", 0.2497, 0, 0.7012], ["Te", "8j", 0.2244, 0.3415, 0.6982]], "relaxed_in": "r²SCAN+rVV10", "before_relaxation": {"source": "a calculated one from the Alexandria database", "space_group": "C2/m", "cell": {"a": 7.828, "b": 13.561, "c": 8.893, "beta": 107.1}, "sites": [["Rb", "2a", 0, 0, 0], ["Rb", "4g", 0, 0.3298, 0], ["Sc", "2d", 0, 0.5, 0.5], ["Pu", "4h", 0, 0.1663, 0.5], ["Te", "4i", 0.2462, 0, 0.6966], ["Te", "8j", 0.225, 0.3401, 0.6955]]}}, "notes_on_the_results": {"notes": ["Through its 6 Te, Sc shares edges with 6 Pu. Through its 6 Te, Pu shares edges with 3 Sc and 3 Pu. That count leaves out Rb.", "The magnetic order is undecided, since the lowest states are too close to rank with confidence.", "The gap depends on the order: in r²SCAN+rVV10 and on the same k-points, another state, with a net moment of 10.0 μB per formula unit, has a gap that is 0.31 eV narrower.", "Spin–orbit coupling changes the gap by at most a third, and on average narrows the direct gaps by under a third of the least one, so the bands are taken not to be inverted by it. Its band edges weren't searched for again with spin–orbit coupling, so its gap with that may be too wide."]}, "run_times": {"relaxation_and_ground_state": ["The learned potential PET-OMat, first guess at the structure, which DFT may not use (12 atoms): 9 s on 4 vCPUs (AMD EPYC).", "r²SCAN+rVV10 single point, 3 runs (12 atoms, spin-polarised): from 1.8 min (30 k-points, light settings) to 12 min (3×3×3 k-mesh) on 4 vCPUs (Intel Xeon), summing to 17 min.", "r²SCAN+rVV10 single point, 12 runs (spin-polarised): from 30 s (24 atoms, 15 k-points, light settings) to 2.6 min (12 atoms, 128 k-points) on 16 vCPUs, summing to 14 min.", "r²SCAN+rVV10 relaxation, 4 runs (spin-polarised): from 3.1 min (12 atoms, 144 k-points, 2 steps) to 4.4 min (24 atoms, 72 k-points, 2 steps) on 16 vCPUs (Intel Xeon), summing to 15 min.", "r²SCAN+rVV10 relaxation, 2 runs (24 atoms, spin-polarised): 25 min (72 k-points, 2 steps) and 40 min (24 k-points, 8 steps) on 32 vCPUs (Intel Xeon).", "r²SCAN+rVV10 relaxation, with its SCF unconverged, 2 runs (24 atoms, spin-polarised): 5.4 min (24 k-points) and 17 min (72 k-points) on 16 vCPUs (Intel Xeon).", "r²SCAN+rVV10 single point with band energies, 3 runs (24 atoms, spin-polarised): from 52 s (18 k-points, bands at 13 k-points) to 8.3 min (72 k-points, bands at 81 k-points) on 16 vCPUs, summing to 11 min.", "r²SCAN+rVV10+SOC single point with band energies (24 atoms, 18 k-points, bands at 13 k-points): 22 min on 16 vCPUs (Intel Xeon).", "Together these used 58 vCPU-hours."]}}